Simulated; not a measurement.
{"formula": "Hf6CuBi2", "space_group": "P-62m", "property": "optical response and colour of a metal", "method": {"name": "r²SCAN", "program": "dft", "known_error": "In our tests on 21 metals, its reflectance near 633 nm missed the measured one by 4 percentage points in the median, but by 19 to 28 in copper, TiN and AuAl₂, and in an earlier test by 38 in VN."}, "notes": ["The spectrum is that of independent particles, without local fields or spin–orbit coupling. The free electrons' damping isn't calculated, but taken as 0.1 eV. The transitions between bands are smeared by 0.1 eV, and their lifetimes, which would smooth peaks and dips, are left out.", "A reflectance is a flat surface's at normal incidence, and the colour is that of its mirror reflection in daylight. They and ε are means over polarisations. The film is free-standing and has that mean ε, and the sunlight is AM1.5G. The sphere is far smaller than the wavelength, and a value for a range is a mean over photon energy.", "The lowest plasmon is taken as the first energy at which ε₁ rises through zero with an ε₂ under 2, or under 5 if that zero is sharp. The strongest peak of energy loss can lie far higher. Over 8 eV ε₁ often grazes zero, so the plasmon can be many eV wide, and another zero could have counted. Its energy hasn't been tested against measurement."], "values": {"unscreened_plasma_energy_of_free_electrons_eV": 2.96, "least_unscreened_plasma_energy_over_polarisations_eV": 1.67, "polarisation_of_plasmon_and_onset": "along c", "lowest_plasmon_eV": 17.55, "interband_onset_eV": null, "reflectance_percent": {"450 nm": 45, "550 nm": 48, "633 nm": 50, "650 nm": 51}, "permittivity_at_633_nm": {"ε1": 3.7, "ε2": 19}, "interband_ε2": {"0.5 eV": 27, "0.75 eV": 25, "1 eV": 30, "1.25 eV": 25, "1.5 eV": 22, "2 eV": 18, "3 eV": 14, "5 eV": 11}, "colour_CIELAB": {"L*": 75, "a*": -1, "b*": 3, "C*": 3}, "sunlight_absorbed_by_an_opaque_piece_percent": 48, "daylight_through_a_10_nm_film_percent": 25, "width_of_hyperbolic_range_eV": 0.0, "absorption_of_a_small_sphere_in_water_um2_per_um3": {"400 to 700 nm": 14, "700 to 1350 nm": 4.8}, "mean_interband_ε2_from_800_to_2500_nm": 26}, "structure": {"cell": {"a": 7.711, "c": 3.773}, "sites": [["Hf", "3f", 0.3913, 0, 0], ["Hf", "3g", 0.765, 0, 0.5], ["Cu", "1a", 0, 0, 0], ["Bi", "2d", "1/3", "2/3", 0.5]], "relaxed_in": "r²SCAN", "starting_structure": "a calculated one from the Open Quantum Materials Database"}, "ground_state": {"method": "r²SCAN", "program": "dft", "energy_above_hull_meV_per_atom": 0, "magnetic_order": "none"}, "notes_on_the_results": {"notes": ["The free electrons' plasma energy is 2.96 eV (1.7 across c and 4.6 along c). The plasmon is given for light polarised along c, where the crystal conducts best. That polarisation's ε₁ first rises through zero at 0.89 eV, but with an ε₂ of 23 that is too damped to count as a plasmon. The lowest zero that is sharp, or has little loss, is the plasmon at 17.55 eV.", "Up to 8 eV, the mean ε₂ of the transitions between bands has local peaks of 31 at 1.0 eV and 9.3 at 7.0 eV. For light polarised along c, the ε₂ of the transitions between bands is already over 1 at 0.3 eV, the lowest energy that is looked at, so no onset is given. A clear window, in which it stays under 1 just above the plasmon, is looked for only where the plasmon lies under 5 eV.", "The absorption of a small sphere of it in water has no strong, clear peak between 0.5 and 5 eV, but rises to 48 μm² per μm³ by 5 eV. The sphere's plasmon needs ε₁ near −3.5 and a small ε₂.", "From 0.3 eV, the lowest energy that is looked at, to 0.88 eV, ε₁ is negative for one polarisation and positive for another, and that is the widest of several such stretches. But to count as hyperbolic it has to be larger in size than ε₂ in both, and no such range is 0.05 eV wide. Within that stretch it comes nearest at 0.69 eV, where ε is 21 + 32i across c and −13 + 19i along c."]}, "run_times": {"this_property": ["r²SCAN single point with independent-particle optics (9 atoms, 432 k-points, 190 bands, k·p interpolation between the k-points): 2.5 min on 4 vCPUs (AMD EPYC)."]}}